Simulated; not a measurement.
{"formula": "GaVO3", "space_group": "P6_3/mmc", "property": "surface energy and band edges", "of": {"face": "(0 0 0 1)", "termination": "half a plane of GaO, with O at 1.97 Å beneath it as cut"}, "method": {"name": "r²SCAN+U (U = 1 eV on V) on a slab, with HSE06 for the band edges that are marked so", "program": "dft", "known_error": "Magnets with a gap are untested, and on ten faces of other crystals ionisation energies were on average 0.8 eV too low in r²SCAN and 0.4 eV off in HSE06, and up to 1.7 and 1.1 too low. No slab in those tests had a U."}, "notes": ["The slab was started in the crystal's magnetic order, and no other was tried at the face.", "The moments are sizes, for each element's outermost atoms, however deep those lie. Each is within a sphere whose radius is about 0.4 of its atom's shortest bond, so a change in that bond at the face changes the value by that alone.", "The cut leaves half of one plane on each side, and a face that ends in a whole plane can have very different values.", "The cut breaks 22.4 Ga–O (1.85 to 1.97 Å) bonds per nm², for the two new faces together.", "The slab is bare and stoichiometric. A learned potential (PET-OMat) chose its cut and starting positions, from which r²SCAN+U relaxed it, with its middle held. A reconstruction may have been missed.", "The remaining notes are on the crystal's structure and ground state.", "In our tests on oxides, the gap in r²SCAN with a U missed measured ones by 0.5 eV on average, and was about as often too wide as too narrow.", "r²SCAN+U can choose the wrong magnetic order, or give one to a crystal that really has none."], "caution": "Some of these results are doubtful; see the notes after them.", "values": {"surface_energy_J_per_m2": 1.4, "ionisation_energy_eV": 5.49, "electron_affinity_eV": 4.18, "ionisation_energy_hse06_eV": 6.39, "electron_affinity_hse06_eV": 3.54, "gap_at_face_eV": 1.31, "tensile_surface_stress_averaged_over_directions_N_per_m": 5.5, "outer_atoms_move_out_from_slab_middle_A": {"Ga": -0.06, "O": 0.71}, "moment_within_spheres_of_topmost_atoms_μB": {"V": 1.58}, "their_moment_within_spheres_in_the_crystal_μB": {"V": 1.62}}, "structure": {"cell": {"a": 3.212, "c": 11.615}, "sites": [["Ga", "2c", "1/3", "2/3", 0.25], ["V", "2a", 0, 0, 0], ["O", "2b", 0, 0, 0.25], ["O", "4f", "1/3", "2/3", 0.0805]], "relaxed_in": "r²SCAN+U (U = 1 eV on V)", "starting_structure": "a calculated one from the Alexandria database", "slab": {"atoms": 40, "thickness_A": 23.2, "surface_cell": {"a": 3.21, "b": 5.56, "gamma": 90.0}}}, "ground_state": {"method": "r²SCAN+U", "program": "dft", "energy_above_hull_meV_per_atom": 63, "magnetic_order": "ferromagnetic", "kind_of_order_is_decided_in_this_method": false}, "notes_on_the_results": {"notes": ["In HSE06 the crystal and the slab may have their open shells in different states, so its band edges are less sure.", "In the slab's middle, the orbitals that have a U started from the crystal's own filling. Near its faces they went on from a thinner slab's, which had started from that too. The free atoms were slightly shaken. Some or all of the outer V ions ended in another filling than the crystal's. The outer ions' other fillings weren't searched, and one may lie lower.", "Another cut of this face, which the learned potential puts about as low or lower, wasn't calculated to the end or failed a check.", "The remaining notes are on the crystal's structure and ground state.", "The crystal lies 63 meV per atom above another structure of this formula, one from our own calculations in space group C2/c.", "The magnetic order is undecided, since the lowest states are too close to rank with confidence.", "The gap depends on the order: in r²SCAN+U and on the same k-points, another state, with opposed spins and no net moment, has a gap that is 0.09 eV wider."]}, "run_times": {"this_property": ["The learned potential PET-OMat, first guess at the structure, which DFT may not use (10 atoms): 16 s on 4 vCPUs (AMD EPYC).", "The learned potential PET-OMat, screening and relaxations of candidate slabs, 4 runs: from 1.8 min (at most 96 atoms, 1 face) to 5.8 min (at most 200 atoms, 1 face) on 16 vCPUs, summing to 14 min.", "r²SCAN+U single point, 11 runs (spin-polarised): from 43 s (20 atoms, 28 k-points, cell with vacuum) to 16 min (40 atoms, 170 k-points, cell with vacuum) on 16 vCPUs (Intel Xeon), summing to 44 min.", "r²SCAN+U single point, 4 runs (20 atoms, spin-polarised): from 28 s (84 k-points) to 55 s (12 k-points, cell with vacuum) on 4 vCPUs (Intel Xeon), summing to 2.8 min.", "r²SCAN+U single point (120 atoms, 45 k-points, spin-polarised, cell with vacuum): 24 min on 32 vCPUs (Intel Xeon).", "r²SCAN+U relaxation in a fixed cell, 8 runs (spin-polarised): from 47 s (20 atoms, 15 k-points, cell with vacuum, 8 steps) to 10 min (120 atoms, 6 k-points, cell with vacuum, 6 steps) on 16 vCPUs (Intel Xeon), summing to 29 min.", "r²SCAN+U single point with band energies, 2 runs (spin-polarised, cell with vacuum): 3.8 min (40 atoms, 28 k-points, bands at 53 k-points) and 6.2 min (120 atoms, 8 k-points, bands at 17 k-points) on 16 vCPUs (Intel Xeon).", "r²SCAN+U single point with band energies (10 atoms, 98 k-points, bands at 1 k-point, spin-polarised): 9 s on 4 vCPUs (Intel Xeon).", "HSE06 single point with band energies (10 atoms, 98 k-points, bands at 3 k-points, spin-polarised): 19 s on 16 vCPUs (Intel Xeon).", "HSE06 single point (80 atoms, 4 k-points, spin-polarised, cell with vacuum): 1.7 h on 32 vCPUs (Intel Xeon).", "HSE06 single point (20 atoms, 12 k-points, spin-polarised, cell with vacuum): 15 min on 16 vCPUs (Intel Xeon).", "Together these used 97 vCPU-hours.", "These runs were for 5 cuts of its faces together."]}}